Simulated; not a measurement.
{"formula": "Ba2Pt4BiSb3", "space_group": "P-4m2", "property": "band gap", "method": {"name": "HSE06, without phonons or spin–orbit coupling, but for the values that name the coupling", "program": "dft", "known_error": "In our tests HSE06 closed several narrow gaps, of up to 0.3 eV, and an optical one of 0.75 eV. A zero can also be false where the real crystal has a lower symmetry."}, "values": {"band_gap_eV": 0.0, "band_gap_with_spin_orbit_eV": 0.0}, "structure": {"cell": {"a": 4.796, "c": 10.621}, "sites": [["Ba", "2g", 0, 0.5, 0.242], ["Pt", "1a", 0, 0, 0], ["Pt", "1b", 0.5, 0.5, 0], ["Pt", "2g", 0, 0.5, 0.6284], ["Bi", "1c", 0.5, 0.5, 0.5], ["Sb", "1d", 0, 0, 0.5], ["Sb", "2g", 0, 0.5, 0.8794]], "relaxed_in": "r²SCAN+rVV10", "starting_structure": "a calculated one from the Alexandria database"}, "ground_state": {"method": "r²SCAN+rVV10", "program": "dft", "energy_above_hull_meV_per_atom": 14, "band_gap_eV": 0.0, "band_gap_with_spin_orbit_eV": 0.0, "magnetic_order": "none"}, "notes_on_the_results": {"notes": ["When HSE06 is made self-consistent with spin–orbit coupling, there is still no gap."]}, "run_times": {"this_property": ["HSE06 single point with band energies (10 atoms, 64 k-points, bands at 5 k-points): 40 s on 16 vCPUs (AMD EPYC).", "r²SCAN+SOC single point with band energies (10 atoms, 100 k-points, with a search for the band edges over many further k-points): 18 s on 16 vCPUs (AMD EPYC).", "HSE06+SOC single point with band energies (10 atoms, 64 k-points, bands at 2 k-points): 3.4 min on 32 vCPUs (AMD EPYC).", "r²SCAN single point, 2 runs (10 atoms): 9 s (75 k-points) and 28 s (384 k-points) on 4 vCPUs (AMD EPYC).", "r²SCAN single point with band energies (10 atoms, 192 k-points, bands at 93 k-points): 15 s on 16 vCPUs (AMD EPYC).", "Together these used 2.2 vCPU-hours."]}}